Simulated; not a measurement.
{"material": "amorphous SiO₂/largely crystalline HfO₂ with an oxide layer of 75% Na and 25% Tb", "family": "dipole layers between amorphous silica and largely crystalline hafnia", "design": {"dopant": "Na", "codopant": "Tb", "share": 25}, "added_cations_1e14_per_cm2": {"Na": 5.44, "Tb": 1.81}, "method": "Learned potentials made this structure. NEP89 quenched the two films, and PET-MAD relaxed them, and then, with every mass set to 25 u, melted the middle of the stack at 5000 K, held it at 3200 K for 4.5 ps, cooled it to 1400 K in 9 ps and then to 100 K, and relaxed it. r²SCAN in our DFT code at 500 eV (PAW, Γ point, dipole correction) then relaxed it for up to 12 steps, towards 0.12 eV/Å. Atoms tagged 0 stayed where the potentials put them, and those tagged 2 moved as one body. The undoped stacks' and crystalline oxides' values were calculated beforehand in our DFT code, with the same PAW files. A threshold shift is the vacuum step of a blank, which is the same stack with a layer of HfO₂, less this stack's. The learned potential is poor for open 4f shells, so it melted Y in place of Tb, and only the DFT relaxation tells the two apart. There Tb is trivalent, with its 4f electrons held in the core, so their levels are left out of the gap.", "check_against_measurements": "This method missed its check: for six elements, differences between mean shifts were 0.32 V off, where 0.25 was allowed and predicting no change gives 0.44. That supports a large change's direction, and not its size. The other quantities are unchecked. No measured shift was compared for Na. No measured shift was compared for Tb.", "limits": "There is no silicon channel, gate metal or fixed charge, and the layer was put at the interface by hand. The potentials have no explicit long-range electrostatics. PET-MAD's energies favour large dipoles more than r²SCAN's do, so it probably exaggerates differences between layers. The slab's free faces can set its gap. The melt's height is fixed by an assumed volume for each oxide, which the added thickness mostly repeats.", "note": "This is one small glass. Its step scatters from glass to glass by 0.6 to 1.2 V, depending on the layer, so only the mean of many is a prediction. A state's shares are as our DFT code divides it among the atoms, and another division would give other shares.", "caution": "Some of these results are doubtful; see the notes after them.", "zero_of_the_shifts": "The blank only adds HfO₂ to HfO₂, which should shift nothing, yet its vacuum step lies 0.26 ± 0.05 V from that of the stack with no layer, for an unknown cause. So the zero of these shifts is unsure by about that much, and those from the blank were mostly more negative than the measured ones.", "threshold_shift_of_all_cells_V": {"mean": -1.317, "standard_error": 0.083, "cells": 126, "mean_from_the_stack_with_no_layer": -1.059}, "r2SCAN": {"vacuum_step_hafnia_less_silica_eV": -0.394, "slab_gap_eV": 3.73, "highest_filled_state_shares": {"Si": 0.0, "O": 0.95, "Hf": 0.05, "Na": 0.0, "Tb": 0.0}, "lowest_empty_state_shares": {"Si": 0.18, "O": 0.62, "Hf": 0.03, "Na": 0.16, "Tb": 0.01}, "threshold_shift_V": -1.222, "largest_force_left_eV_per_angstrom": 0.082, "dopants": {"Na": {"effective_coordination_number": 3.81, "oxygen_bond_angstrom": 2.366, "share_of_its_oxygens_on_Si": 0.52, "share_of_its_oxygens_on_Hf": 0.67}, "Tb": {"effective_coordination_number": 5.39, "oxygen_bond_angstrom": 2.306, "share_of_its_oxygens_on_Si": 0.55, "share_of_its_oxygens_on_Hf": 0.55}}, "Si_O_Si_bridges": 43, "oxygens_on_one_Si": 10, "O_O_bonds": 0}, "structure_from_the_learned_potentials": {"cell_angstrom": [10.5, 10.5, 28.0], "elements": "Si O Si O O O O O O Si O O O O Si Si O Si O Si O O O O Si O Si Si O O Si O O Si Si Si O O O Si O Si O O O Si Si Si Si O O O O O O O O O O O Si Si O O Si O O Si O O O O Hf O O O O O O O O O O O Hf Hf Hf O Hf O O O O O Hf Hf O O Hf O Hf O O O Hf O O O O Hf Hf O O Hf O O O O Hf Hf O O Hf Hf O O Hf O O Hf O O O Hf Hf O O O Hf O Hf O Hf O O Na O O Tb Tb Na Na Na Na Na O O O", "tags": "11101010110010101110000110000110000010011010110111100110111000100001110011112122211211121222111221212222121122212221211121121112211112211221222211111111111111", "positions_angstrom": [[5.993, 8.153, 11.46], [10.243, 0.797, 10.147], [3.125, 8.328, 11.461], [9.895, 1.526, 6.092], [7.448, 3.216, 9.931], [2.95, 8.216, 5.369], [4.479, 7.484, 11.86], [3.954, 6.67, 8.794], [8.205, 1.668, 11.744], [8.955, 0.4, 11.065], [7.539, 0.433, 5.323], [5.524, 9.154, 5.294], [1.739, 7.457, 11.6], [8.316, 4.594, 7.735], [9.448, 9.827, 14.038], [4.426, 3.384, 8.617], [2.393, 3.661, 13.011], [7.228, 4.434, 8.892], [1.542, 2.346, 10.728], [0.412, 2.685, 6.634], [1.203, 8.597, 7.281], [1.874, 0.763, 8.259], [1.94, 2.366, 6.218], [7.52, 5.781, 9.773], [8.177, 5.958, 11.237], [10.326, 4.081, 6.069], [7.068, 9.426, 5.764], [8.041, 10.284, 8.364], [0.317, 2.795, 8.263], [5.82, 8.263, 9.807], [2.984, 0.054, 13.562], [9.375, 7.399, 7.315], [2.1, 6.208, 6.864], [9.219, 7.242, 5.697], [4.06, 9.236, 6.024], [2.875, 1.327, 7.069], [1.888, 1.203, 13.179], [3.12, 4.274, 8.289], [8.546, 5.795, 5.372], [7.383, 3.083, 11.546], [6.131, 9.562, 12.166], [1.636, 7.568, 6.091], [10.344, 8.555, 14.468], [5.764, 4.244, 8.264], [10.413, 2.908, 13.049], [1.363, 2.564, 12.4], [8.265, 1.59, 6.2], [4.425, 8.18, 8.983], [0.629, 6.923, 10.489], [4.444, 2.921, 10.115], [7.91, 10.215, 9.981], [0.289, 7.352, 5.164], [3.415, 0.221, 6.025], [9.823, 6.259, 11.258], [3.278, 8.865, 9.92], [9.588, 9.929, 8.028], [7.993, 4.555, 12.072], [4.245, 0.93, 14.11], [9.244, 9.977, 12.384], [7.849, 1.303, 7.779], [10.303, 8.498, 8.078], [2.657, 5.803, 8.338], [1.457, 5.967, 9.467], [7.112, 9.356, 7.396], [8.732, 4.411, 6.191], [4.313, 8.902, 7.575], [8.168, 8.371, 5.163], [0.873, 1.683, 9.348], [3.184, 9.78, 12.154], [0.014, 8.148, 9.64], [4.19, 2.051, 7.715], [7.878, 3.098, 5.698], [2.494, 1.449, 18.603], [4.424, 5.78, 19.178], [4.329, 8.25, 18.417], [9.232, 1.433, 16.869], [0.8, 4.218, 22.836], [6.418, 3.52, 17.929], [4.301, 4.219, 22.836], [0.801, 9.468, 22.837], [9.553, 1.809, 20.827], [4.273, 0.552, 19.199], [4.394, 4.04, 15.492], [7.801, 9.466, 22.836], [8.025, 10.231, 17.028], [7.899, 4.867, 17.442], [6.015, 7.278, 18.728], [4.302, 9.467, 22.836], [2.535, 7.242, 18.603], [6.052, 9.784, 21.017], [6.05, 1.811, 20.827], [9.552, 9.784, 21.016], [7.542, 8.55, 18.164], [7.854, 0.846, 19.024], [0.677, 4.687, 17.514], [2.55, 8.317, 22.407], [4.298, 7.027, 22.774], [7.816, 6.049, 19.179], [9.552, 3.067, 22.409], [7.985, 9.739, 14.865], [4.302, 5.652, 21.306], [7.803, 4.218, 22.837], [7.804, 7.025, 22.777], [4.303, 1.777, 22.783], [9.722, 7.568, 18.71], [2.551, 4.536, 21.018], [6.13, 6.031, 17.064], [0.761, 5.874, 19.183], [9.552, 4.531, 21.014], [6.052, 3.067, 22.41], [9.552, 8.316, 22.408], [0.728, 0.588, 19.21], [0.801, 7.025, 22.78], [4.303, 0.405, 21.311], [2.546, 7.063, 20.823], [8.518, 4.288, 15.618], [0.802, 1.776, 22.782], [3.983, 2.735, 17.931], [9.532, 2.543, 14.988], [1.042, 9.527, 16.037], [2.553, 1.814, 20.828], [6.139, 0.495, 16.979], [9.769, 1.922, 18.746], [2.551, 3.069, 22.411], [1.159, 2.978, 18.473], [2.056, 8.104, 16.833], [4.532, 4.618, 17.401], [6.053, 4.534, 21.018], [6.052, 7.06, 20.825], [5.868, 1.663, 18.564], [9.664, 6.209, 17.162], [2.171, 0.727, 16.731], [9.342, 3.812, 18.32], [7.803, 0.402, 21.309], [0.801, 5.654, 21.307], [9.789, 9.127, 17.154], [6.075, 2.808, 12.419], [7.801, 1.775, 22.779], [0.803, 0.404, 21.31], [0.925, 8.356, 19.138], [7.804, 5.651, 21.307], [9.555, 7.06, 20.825], [6.051, 8.317, 22.406], [2.552, 9.788, 21.019], [10.294, 0.55, 14.703], [6.505, 3.935, 14.487], [2.595, 5.426, 17.345], [2.538, 9.499, 14.638], [2.834, 2.686, 15.127], [6.405, 0.777, 13.488], [0.73, 5.195, 13.645], [8.736, 7.387, 15.49], [3.919, 0.81, 10.344], [4.132, 9.679, 16.672], [4.237, 4.13, 11.87], [7.762, 2.001, 14.486], [0.852, 3.628, 15.704], [7.243, 7.146, 11.884]]}, "structure_after_r2SCAN": {"cell_angstrom": [10.5, 10.5, 28.0], "elements": "Si O Si O O O O O O Si O O O O Si Si O Si O Si O O O O Si O Si Si O O Si O O Si Si Si O O O Si O Si O O O Si Si Si Si O O O O O O O O O O O Si Si O O Si O O Si O O O O Hf O O O O O O O O O O O Hf Hf Hf O Hf O O O O O Hf Hf O O Hf O Hf O O O Hf O O O O Hf Hf O O Hf O O O O Hf Hf O O Hf Hf O O Hf O O Hf O O O Hf Hf O O O Hf O Hf O Hf O O Na O O Tb Tb Na Na Na Na Na O O O", "tags": "11101010110010101110000110000110000010011010110111100110111000100001110011112122211211121222111221212222121122212221211121121112211112211221222211111111111111", "positions_angstrom": [[5.983, 8.206, 11.479], [10.283, 0.81, 10.097], [3.102, 8.421, 11.437], [9.895, 1.526, 6.092], [7.49, 3.203, 9.902], [2.95, 8.216, 5.369], [4.45, 7.591, 11.883], [3.954, 6.67, 8.794], [8.298, 1.67, 11.715], [8.999, 0.407, 10.996], [7.539, 0.433, 5.323], [5.524, 9.154, 5.294], [1.723, 7.532, 11.603], [8.316, 4.594, 7.735], [9.586, 9.865, 13.842], [4.426, 3.384, 8.617], [2.478, 3.864, 12.816], [7.228, 4.431, 8.89], [1.63, 2.395, 10.616], [0.412, 2.685, 6.634], [1.203, 8.597, 7.281], [1.874, 0.763, 8.259], [1.94, 2.366, 6.218], [7.5, 5.785, 9.76], [8.167, 5.972, 11.219], [10.326, 4.081, 6.069], [7.068, 9.426, 5.764], [8.041, 10.284, 8.364], [0.317, 2.795, 8.263], [5.79, 8.31, 9.823], [3.061, 0.192, 13.394], [9.375, 7.399, 7.315], [2.1, 6.208, 6.864], [9.219, 7.242, 5.697], [4.06, 9.236, 6.024], [2.875, 1.327, 7.069], [2.045, 1.419, 13.082], [3.12, 4.274, 8.289], [8.546, 5.795, 5.372], [7.437, 3.056, 11.515], [6.191, 9.594, 12.195], [1.636, 7.568, 6.091], [10.46, 8.594, 14.292], [5.764, 4.244, 8.264], [10.504, 3.04, 12.817], [1.483, 2.731, 12.248], [8.265, 1.59, 6.2], [4.407, 8.182, 8.986], [0.634, 6.956, 10.492], [4.479, 2.952, 10.119], [7.902, 10.237, 9.964], [0.289, 7.352, 5.164], [3.415, 0.221, 6.025], [9.812, 6.284, 11.234], [3.21, 8.834, 9.86], [9.588, 9.929, 8.028], [7.987, 4.561, 12.039], [4.325, 0.984, 14.042], [9.338, 9.903, 12.212], [7.849, 1.303, 7.779], [10.303, 8.498, 8.078], [2.657, 5.803, 8.338], [1.462, 5.991, 9.473], [7.112, 9.356, 7.396], [8.732, 4.411, 6.191], [4.313, 8.902, 7.575], [8.168, 8.371, 5.163], [0.904, 1.694, 9.322], [3.215, 9.956, 11.954], [0.012, 8.167, 9.635], [4.19, 2.051, 7.715], [7.878, 3.098, 5.698], [2.68, 1.628, 18.253], [4.614, 5.931, 18.803], [4.511, 8.414, 18.073], [9.476, 1.544, 16.576], [0.994, 4.391, 22.475], [6.562, 3.7, 17.55], [4.495, 4.391, 22.475], [0.995, 9.64, 22.476], [9.747, 1.982, 20.466], [4.473, 0.78, 18.83], [4.595, 4.328, 15.067], [7.995, 9.639, 22.475], [8.205, 10.375, 16.774], [8.085, 5.039, 17.095], [6.188, 7.433, 18.378], [4.496, 9.64, 22.475], [2.734, 7.375, 18.26], [6.246, 9.957, 20.656], [6.244, 1.984, 20.466], [9.746, 9.957, 20.655], [7.684, 8.73, 17.885], [8.004, 1.027, 18.661], [0.845, 4.857, 17.177], [2.744, 8.489, 22.046], [4.492, 7.2, 22.413], [7.996, 6.206, 18.826], [9.746, 3.24, 22.048], [8.126, 9.824, 14.666], [4.496, 5.825, 20.945], [7.997, 4.39, 22.476], [7.998, 7.198, 22.416], [4.497, 1.95, 22.422], [9.922, 7.72, 18.383], [2.745, 4.709, 20.657], [6.338, 6.22, 16.683], [0.955, 6.039, 18.835], [9.746, 4.704, 20.653], [6.246, 3.24, 22.049], [9.746, 8.489, 22.047], [0.931, 0.753, 18.858], [0.995, 7.198, 22.42], [4.497, 0.578, 20.95], [2.74, 7.235, 20.462], [8.742, 4.5, 15.282], [0.996, 1.949, 22.421], [4.105, 2.868, 17.336], [9.702, 2.665, 14.732], [1.185, 9.62, 15.809], [2.747, 1.987, 20.468], [6.321, 0.678, 16.552], [9.986, 2.107, 18.413], [2.745, 3.242, 22.05], [1.341, 3.154, 18.152], [2.24, 8.18, 16.499], [4.728, 4.806, 16.983], [6.247, 4.707, 20.658], [6.246, 7.233, 20.464], [6.06, 1.834, 18.155], [9.843, 6.378, 16.822], [2.316, 0.826, 16.428], [9.512, 3.974, 17.972], [7.997, 0.575, 20.948], [0.995, 5.827, 20.946], [9.941, 9.282, 16.905], [6.126, 2.761, 12.366], [7.995, 1.948, 22.418], [0.997, 0.577, 20.949], [1.132, 8.51, 18.786], [7.998, 5.824, 20.946], [9.749, 7.232, 20.464], [6.245, 8.49, 22.046], [2.746, 9.961, 20.658], [10.419, 0.631, 14.403], [6.724, 4.138, 14.216], [2.772, 5.55, 16.99], [2.589, 9.537, 14.342], [3.049, 2.837, 14.945], [6.5, 0.81, 13.575], [0.893, 5.379, 13.586], [8.744, 7.421, 15.12], [3.994, 0.842, 10.25], [4.28, 9.81, 16.301], [4.417, 4.218, 11.881], [7.896, 2.175, 14.37], [1.01, 3.746, 15.428], [7.209, 7.142, 11.868]]}, "notes_on_the_results": {"known_limit": "Where our DFT code holds a lanthanide's 4f shell in the core, it uses pslibrary's PAW files with an added f projector. That projector was set by agreement with VASP, so a repeat in VASP isn't wholly independent. "}, "run_times": ["melt and quench of 2 cells with the learned potential PET-MAD, 64 runs (158 atoms): 2,491 to 6,196 s each on 4 vCPUs (AMD EPYC, Intel Xeon).", "r²SCAN relaxation in our DFT code, 127 runs (158 atoms): 100 to 1,220 s each on 16 vCPUs (AMD EPYC, Intel Xeon).", "HSE06 single point in our DFT code, 4 runs (158 atoms): 748 to 918 s each on 16 vCPUs (Intel Xeon)."]}